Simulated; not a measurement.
{"film": "amorphous Y₂Si₂O₇", "guest": "Mn", "method": "Plane-wave PAW DFT in our DFT code, at Γ, in fixed periodic cells with one added atom of the guest. Many starts were proposed by a learned potential, and r²SCAN found every structure here, with a cutoff of 330 eV, coarse grids and a held total spin. Energies are single points at those structures, with a free spin and the program's search for lower electronic states, in r²SCAN, r²SCAN+rVV10 and PBEsol at 570 eV, and in HSE06 and DD-PBE0 at 510 eV. (The cutoffs are smooth, and the program's warnings quote their upper ends, 10% higher.) Another method may prefer another site, spin or path than r²SCAN's. DD-PBE0 is PBE0 with 1/ε∞ of exact exchange, here 0.32. A full shell with a wide gap was tested for a magnetic state only in r²SCAN. There is no spin–orbit coupling, and no thermal or zero-point term. A cell's highest filled and lowest empty Kohn–Sham levels are given where they lie at the guest, shifted for its images, which can put them outside the gap.", "cells": "The film is modelled by 5 periodic cells, with no surface, which were chosen from 8 for a low energy and a wide gap. They were quenched from the melt, with springs to keep hot anions from pairing: 5 by the learned potential NEP89, under 1 GPa, at a median of about 9 K/ps. The learned potential PET-MAD-S 1.6 then annealed each briefly and kept whichever of 210 or more local disturbances lowered it, and r²SCAN+rVV10 relaxed it to zero stress. This record uses 2 of them.", "check_against_measurements": "We found no measured energy of solution or charge level to check these against. Ten ions' bonds in silica, two silicate glasses and As₂Se₃ were a mean of 3.7% from those in X-ray absorption, and mostly too long, which missed our mark of 3%. The measured ions have compensating charges nearby, which these lack, and six are in a glass of another composition.", "known_errors": "Cells scatter by a median 0.14 eV, and in 10 trials another seed's first search moved the stablest energy by a mean of 0.15 eV (each about 6% of a typical one), and at worst by 0.65 eV. In cells four times as large, 9 energies at charge +1 moved by a mean of 0.02 eV (about 1%), 16 at +2 by 0.10 eV (2%), and 10 at higher charges by 0.25 eV (5%), and at worst by 0.53 eV. About a tenth of charged sites have a potential that is centred away from the guest, and can be further off. VASP's r²SCAN, at the same structures, differed from 21 energies of solution by a mean of 0.04 eV (1.5%). A search twice as hard found a site over 0.1 eV lower for 16 of 81 charges, and ended that much higher for 3. Real films have rarer and deeper sites, and other defects, than a few small cells do, and their density may differ.", "film_alone": {"atoms_in_a_cell": {"O": 70, "Si": 20, "Y": 20}, "density_g_per_cm3": 4.04, "r²SCAN_permittivity_at_Γ_as_a_median_of_three_cells": {"static": 10.99, "optical": 3.09}, "gap_at_Γ_eV": {"r²SCAN": 4.9, "r²SCAN+rVV10": 4.79, "PBEsol": 4.26, "HSE06": 6.02, "DD-PBE0": 7.46}}, "definitions": "An energy of solution is that of moving one atom from its own crystal (Mn started in its antiferromagnetic tetragonal (γ) form, which in r²SCAN and r²SCAN+rVV10 slides to bcc, relaxed in each semilocal method on a dense mesh), or from the vacuum, to the lowest site found in a cell. Any electrons go to or from the middle of that method's gap. A real contact sets another Fermi level, and each eV higher adds the charge × 1 eV, so a negative energy needn't mean that the metal dissolves. A charge is the whole cell's, and needn't be the guest's oxidation state. Its images are corrected by Kumagai and Oba's scheme. Charges from 0 to +4 were tried. A learned potential relaxed over 100 starts in a cell, in its voids and its bonds, and at each charge r²SCAN relaxed the lowest few and some others. In cell 1 r²SCAN also started from low sites found there for W and Mo. In cell 2 r²SCAN also started from low sites found there for Al, Rh and Ru. The guest replaces no atom, so a slow reaction with the film could end lower. A charge has values only if r²SCAN leaves no loose electron, hole or spin in the film in at least half of the cells, though the film's own bonds may take up or give a pair of electrons. A level under 0 or over the gap lies in a band. Two of the film's atoms count as bonded up to 0.33 Å over their covalent radii's sum, unless both are Si, Ge, B or P and they share two or more N, O or C neighbours. A bond is listed as broken or made only if their distance also changes by over 0.5 Å, and a metal's contacts with metals, Si or Ge aren't listed.", "stablest_charge_at_mid-gap": {"r²SCAN": "+2", "r²SCAN+rVV10": "+2", "PBEsol": "+2", "HSE06": "+2", "DD-PBE0": "+2"}, "its_mean_energy_of_solution_eV": {"from_its_crystal": {"r²SCAN+rVV10": -2.03, "PBEsol": -0.55}, "from_the_free_atom": {"r²SCAN": -5.05, "r²SCAN+rVV10": -5.48, "PBEsol": -5.1, "HSE06": -5.03, "DD-PBE0": -5.31}}, "references'_moments_μB": {"the_free_atom": 5.0, "an_atom_of_its_crystal": {"r²SCAN": 3.7, "r²SCAN+rVV10": 3.7, "PBEsol": 0.9}}, "mean_charge_levels_over_the_valence_edge_eV": {"r²SCAN": {"+4/+3": 0.06, "+3/+2": 1.68, "+2/0": 4.11}, "r²SCAN+rVV10": {"+4/+3": 0.06, "+3/+2": 1.69, "+2/0": 4.09}, "PBEsol": {"+4/+3": 0.19, "+3/+2": 1.76, "+2/0": 3.61}, "HSE06": {"+4/+3": 0.29, "+3/+2": 2.15, "+2/0": 4.93}, "DD-PBE0": {"+4/+3": 0.86, "+3/+2": 2.82, "+2/0": 5.79}}, "methods_agree_on": {"the_stablest_charge": true, "the_sign_from_its_crystal": true, "the_sign_from_the_free_atom": true}, "by_charge": {"0": {"mean_from_its_crystal_eV": {"r²SCAN": 1.49, "r²SCAN+rVV10": 1.36, "PBEsol": 2.41}, "mean_from_the_free_atom_eV": {"r²SCAN": -1.73, "r²SCAN+rVV10": -2.09, "PBEsol": -2.14, "HSE06": -1.19, "DD-PBE0": -1.18}, "r²SCAN_lowest_sites": {"cell 1": {"from_its_crystal_eV": 1.38, "film's_bonds_changed": {"broken": {"Y–O": 11, "Si–O": 1}, "made": {"Y–O": 8}}, "neighbours_Å": "O 1.95, O 2.13, O 2.20, Si 2.48", "guest's_Bader_charge_e": 1.28, "cell's_moment_μB": 5.0, "guest's_Hirshfeld_moment_μB": 4.44, "highest_filled_level": {"over_the_film's_valence_edge_eV": 3.03, "share_on_the_guest": 0.42}, "lowest_empty_level": {"over_the_film's_valence_edge_eV": 4.82, "share_on_the_guest": 0.48}, "atoms_within_3.6_Å_of_the_guest_xyz": "O 1.83 -0.58 -0.33; O -0.27 -1.09 1.81; O -2.10 0.50 -0.39; Si 0.86 2.11 0.97; O -0.06 0.34 -2.65; Si -0.66 -2.64 1.73; Si -3.13 0.74 0.82; Y 2.20 -1.00 -2.40; O 0.27 -3.39 0.61; Y -1.36 0.36 3.16; O -0.21 3.36 0.92; O 0.99 2.12 2.68; Si 0.85 1.61 -3.08; O 2.30 2.71 0.43"}, "cell 2": {"from_its_crystal_eV": 1.61, "film's_bonds_changed": {"broken": {"Y–O": 8, "Si–O": 2}, "made": {"Y–O": 9, "Si–O": 1}}, "neighbours_Å": "O 2.03, O 2.08, O 2.10, O 2.24, O 2.49", "guest's_Bader_charge_e": 1.51, "cell's_moment_μB": 5.0, "guest's_Hirshfeld_moment_μB": 4.52, "highest_filled_level": {"over_the_film's_valence_edge_eV": 2.33, "share_on_the_guest": 0.45}, "atoms_within_3.6_Å_of_the_guest_xyz": "O 0.99 0.68 1.64; O -1.45 -0.64 1.35; O 0.65 1.17 -1.62; O -1.15 -1.23 -1.48; O 1.47 -1.70 1.07; O -1.02 2.50 -0.18; Si 0.40 2.65 -1.03; Si -0.01 -2.41 -1.64; O 1.37 -1.65 -2.06; Si 1.93 -0.56 2.21; Y -0.53 -2.56 1.93; O -3.15 0.88 -0.44; O 1.47 2.98 0.17; O 0.10 -3.34 -0.31; Y -3.21 -1.26 -0.07; Si -2.60 2.35 -0.57"}}}, "+2": {"mean_from_its_crystal_eV": {"r²SCAN+rVV10": -2.03, "PBEsol": -0.55}, "mean_from_the_free_atom_eV": {"r²SCAN": -5.05, "r²SCAN+rVV10": -5.48, "PBEsol": -5.1, "HSE06": -5.03, "DD-PBE0": -5.31}, "r²SCAN_lowest_sites": {"cell 1": {"from_its_crystal_eV": -1.54, "charge_correction_in_that_eV": 0.58, "film's_bonds_changed": {"broken": {"Y–O": 9, "Si–O": 1}, "made": {"Y–O": 6, "Si–O": 1}}, "neighbours_Å": "O 2.00, O 2.08, O 2.14, O 2.27, O 2.27", "guest's_Bader_charge_e": 1.48, "cell's_moment_μB": 5.0, "guest's_Hirshfeld_moment_μB": 4.49, "highest_filled_level": {"over_the_film's_valence_edge_eV": 1.24, "share_on_the_guest": 0.6}, "atoms_within_3.6_Å_of_the_guest_xyz": "O 1.94 0.31 -0.41; O -0.63 -0.90 1.77; O -0.40 0.47 -2.05; O -0.04 2.27 0.18; O 0.90 -2.07 -0.29; Si -1.59 2.65 -0.04; O -2.65 1.53 0.47; Y 2.14 2.45 -0.64; Y 2.27 -0.58 -2.41; Y 2.96 -1.44 0.68; O 2.52 0.14 2.26; Y -1.35 -2.96 0.94; Si -1.09 1.75 -2.75; Y -2.53 0.32 2.32; Si 0.54 -3.08 -1.51"}, "cell 2": {"charge_correction_in_that_eV": 0.23, "film's_bonds_changed": {"broken": {"Y–O": 28, "Si–O": 1}, "made": {"Y–O": 23, "Si–O": 2}}, "neighbours_Å": "O 2.10, O 2.13, O 2.13, O 2.17, O 2.21", "guest's_Bader_charge_e": 1.54, "cell's_moment_μB": 5.0, "guest's_Hirshfeld_moment_μB": 4.53, "highest_filled_level": {"over_the_film's_valence_edge_eV": 1.59, "share_on_the_guest": 0.64}}}}, "+3": {"mean_from_its_crystal_eV": {"r²SCAN+rVV10": -1.32, "PBEsol": -0.18}, "mean_from_the_free_atom_eV": {"r²SCAN": -4.28, "r²SCAN+rVV10": -4.77, "PBEsol": -4.73, "HSE06": -4.17, "DD-PBE0": -4.4}, "r²SCAN_lowest_sites": {"cell 1": {"from_its_crystal_eV": -0.69, "charge_correction_in_that_eV": 1.24, "film's_bonds_changed": {"broken": {"Y–O": 10, "Si–O": 1}, "made": {"Y–O": 5, "Si–O": 1}}, "neighbours_Å": "O 1.84, O 1.95, O 1.95, O 1.96, O 2.27", "guest's_Bader_charge_e": 1.78, "cell's_moment_μB": 4.0, "guest's_Hirshfeld_moment_μB": 3.62, "highest_filled_level": {"over_the_film's_valence_edge_eV": -0.01, "share_on_the_guest": 0.5}, "lowest_empty_level": {"over_the_film's_valence_edge_eV": 1.96, "share_on_the_guest": 0.58}}, "cell 2": {"charge_correction_in_that_eV": 0.77, "film's_bonds_changed": {"broken": {"Y–O": 29, "Si–O": 1}, "made": {"Y–O": 23, "Si–O": 2}}, "neighbours_Å": "O 1.85, O 1.94, O 1.95, O 1.99, O 2.23", "guest's_Bader_charge_e": 1.83, "cell's_moment_μB": 4.0, "guest's_Hirshfeld_moment_μB": 3.66, "highest_filled_level": {"over_the_film's_valence_edge_eV": -0.43, "share_on_the_guest": 0.38}, "lowest_empty_level": {"over_the_film's_valence_edge_eV": 1.8, "share_on_the_guest": 0.58}, "atoms_within_3.6_Å_of_the_guest_xyz": "O -0.04 1.77 -0.51; O 1.50 -0.33 -1.19; O -1.59 0.38 1.05; O 0.72 -1.14 1.47; O -1.34 -1.26 -1.26; O 0.31 1.80 2.10; Si 0.33 2.76 0.73; Si -1.31 0.94 2.59; Si 3.02 0.27 -0.78; O 3.03 0.36 0.82; Si 0.85 -0.94 3.09; Y -3.23 0.88 -0.58; O -2.04 1.39 -2.38; Y 2.82 -1.90 1.08; Si -2.55 -2.32 -0.95"}}}, "+4": {"mean_from_its_crystal_eV": {"r²SCAN+rVV10": 1.02, "PBEsol": 1.76}, "mean_from_the_free_atom_eV": {"r²SCAN+rVV10": -2.44, "PBEsol": -2.79, "HSE06": -1.45, "DD-PBE0": -1.53}, "r²SCAN_lowest_sites": {"cell 1": {"from_its_crystal_eV": 1.39, "charge_correction_in_that_eV": 2.2, "film's_bonds_changed": {"broken": {"Y–O": 9, "Si–O": 1}, "made": {"Y–O": 5, "Si–O": 1}}, "neighbours_Å": "O 1.76, O 1.78, O 1.92, O 1.97, O 1.97", "guest's_Bader_charge_e": 1.95, "cell's_moment_μB": 3.0, "guest's_Hirshfeld_moment_μB": 2.73, "highest_filled_level": {"over_the_film's_valence_edge_eV": -1.04, "share_on_the_guest": 0.23}, "lowest_empty_level": {"over_the_film's_valence_edge_eV": 0.77, "share_on_the_guest": 0.54}, "atoms_within_3.6_Å_of_the_guest_xyz": "O 1.71 0.38 -0.22; O -0.66 -0.67 1.52; O -0.26 1.87 0.34; O -0.42 0.45 -1.86; O 0.70 -1.80 -0.36; Si -1.74 2.56 0.14; Y 2.13 -0.59 -2.33; Y 1.97 2.62 -0.52; Si -1.15 1.76 -2.58; O -2.89 1.53 0.61; Si 0.36 -2.99 -1.47; Y 2.95 -1.42 0.85; O 2.47 0.22 2.35; Y -1.63 -3.02 1.00"}, "cell 2": {"charge_correction_in_that_eV": 1.54, "film's_bonds_changed": {"broken": {"Y–O": 28, "Si–O": 1}, "made": {"Y–O": 22, "Si–O": 2}}, "neighbours_Å": "O 1.75, O 1.84, O 1.92, O 1.93, O 2.03", "guest's_Bader_charge_e": 2.01, "cell's_moment_μB": 3.0, "guest's_Hirshfeld_moment_μB": 2.83, "lowest_empty_level": {"over_the_film's_valence_edge_eV": -0.3, "share_on_the_guest": 0.52}}}}}, "charges_with_no_value": {"+1": "In r²SCAN an electron lies in the film, away from the guest, in most or all of the cells."}, "notes_on_the_results": {"doubts": ["At charge +2 in cell 2, a site that was lower only by the film's own settling was passed over."]}, "run_times": ["the guest's starting places, by geometry alone, 2 runs: 9 to 13 s each on 4 vCPUs (AMD EPYC 9755).", "relaxations with a learned potential, and not DFT, 20 runs (111 atoms): 8 to 43 s each on one shared H100.", "relaxations at each charge, in r²SCAN at the searches' cutoff, in our DFT code, 2 runs (111 atoms): 303 to 316 s each on one H100.", "relaxations at each charge, in r²SCAN at the searches' cutoff, in our DFT code, 11 runs (111 atoms): 929 to 1,762 s each on 4 vCPUs (AMD EPYC 9755).", "relaxations of the film with the guest taken out, in r²SCAN at the searches' cutoff, in our DFT code, 13 runs (110 atoms): 198 to 886 s each on 4 vCPUs (AMD EPYC 9755).", "single points in r²SCAN, with the search for lower states, in our DFT code, 12 runs (110 atoms): 86 to 508 s each on 8 vCPUs (AMD EPYC 9755).", "single points in r²SCAN, then r²SCAN+rVV10, then PBEsol, with the search for lower states, in our DFT code, 12 runs (110 to 111 atoms): 135 to 464 s each on 8 vCPUs (AMD EPYC 9755, Intel Xeon).", "single points in HSE06, then DD-PBE0, with the search for lower states, in our DFT code, 2 runs (110 atoms): 15 to 20 s each on one H200.", "single points in HSE06, then DD-PBE0, with the search for lower states, in our DFT code, 10 runs (111 atoms): 30 to 46 s each on one H100.", "the free atom in r²SCAN, in our DFT code (1 atoms): 28 s on 8 vCPUs (AMD EPYC).", "the free atom in r²SCAN+rVV10, in our DFT code (1 atoms): 37 s on 8 vCPUs (AMD EPYC).", "the free atom in PBEsol, in our DFT code (1 atoms): 21 s on 8 vCPUs (AMD EPYC).", "the free atom in HSE06, in our DFT code (1 atoms): 31 s on 8 vCPUs (AMD EPYC).", "the free atom in DD-PBE0, in our DFT code (1 atoms): 57 s on 8 vCPUs (AMD EPYC 9755).", "the guest's own crystal, relaxed in r²SCAN, in our DFT code (2 atoms): 22 s on 8 vCPUs (AMD EPYC).", "the guest's own crystal, relaxed in r²SCAN+rVV10, in our DFT code (2 atoms): 30 s on 8 vCPUs (AMD EPYC).", "the guest's own crystal, relaxed in PBEsol, in our DFT code (2 atoms): 14 s on 8 vCPUs (AMD EPYC)."]}